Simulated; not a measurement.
{"formula": "Ba2InOsO6", "space_group": "Fm-3m", "property": "lattice thermal conductivity", "of": {"temperature_K": 300}, "method": {"name": "the phonons' Boltzmann equation with three-phonon, four-phonon and isotope scattering but none by spins, and wave-like tunnelling between branches, on forces from r²SCAN", "program": "The DFT code, phono3py 4.13 and FourPhonon 1.3, with our own scripts for the force constants", "known_error": "In our test of r²SCAN near 300 K on 44 crystals that are bonded in three dimensions, it lay typically 13% above single crystals' measured values and 50% above polycrystals', and one in ten was off by a factor of 2. None of those was a metal or a magnet, or held hydrogen."}, "notes": ["The crystal is taken as perfectly ordered, and any mixing of its elements on one kind of site, as in a solid solution, would usually lower the conductivity, and greatly if their masses differ widely.", "The conductivity is a mean over directions, for the perfect lattice as it is at 0 K, whether or not that survives to this temperature.", "The force constants were fitted to the forces in 26 randomly displaced supercells, with Born charges found by perturbation theory with PBEsol+U, on the crystal as relaxed in that, with a U of 2.5 eV on Os.", "The strongest bonds set the cubic forces' share, which says little of a loosely held atom.", "The carriers' medians are weighted by the heat that each mode carries, and that of the free path needn't be the product of the other two. These medians follow whichever modes still carry the heat, so more scattering can raise them.", "Branches are counted from the lowest at each wavevector.", "The phonons' mesh has 729 wavevectors, and a listed mode's share of the heat is that of all its equivalent wavevectors together. The modes nearest Γ also stand for the longer waves that the mesh misses, so their shares, and those of the lowest frequencies, depend on the mesh. The four-phonon rates are sampled at random, so the lifetime and share of a mode that is scattered mostly that way can be far off.", "Tunnelling between branches is in the conductivity, and is left out of the shares of the heat and of the medians.", "The heat capacity and the diffusivity too are the vibrations' alone.", "Wavevectors q are in the reciprocal axes of the conventional cell.", "The values leave out spin–orbit coupling.", "The remaining notes are on the crystal's structure and ground state.", "The magnetic orders were compared without spin–orbit coupling, which is strong on Os, and can change which is lowest.", "r²SCAN can choose the wrong magnetic order, or give one to a crystal that really has none."], "caution": "The crystal's structure or ground state is in some doubt; see the notes after the results.", "structure": {"cell": {"a": 8.237}, "sites": [["Ba", "8c", 0.25, 0.25, 0.25], ["In", "4a", 0, 0, 0], ["Os", "4b", 0.5, 0.5, 0.5], ["O", "24e", 0.2608, 0, 0]], "relaxed_in": "r²SCAN", "starting_structure": "a calculated one from the Materials Cloud three-dimensional crystals database, as copied in the data set Massive Atomic Diversity"}, "values": {"conductivity_W_per_m_K": 6.2, "isotopically_pure_conductivity_W_per_m_K": 6.2, "conductivity_in_100_nm_grains_W_per_m_K": 4.7, "frequency_below_which_heat_is_carried_in_100_nm_grains_cm-1": {"50%": 96, "90%": 212}, "percent_of_heat_by_the_lowest_three_branches_in_100_nm_grains": 50, "lattice_thermal_diffusivity_mm2_per_s": 2.5, "isochoric_heat_capacity_MJ_per_m3_K": 2.46, "heat_carriers": {"median_free_path_nm": 18, "median_speed_km_per_s": 2.9, "median_lifetime_ps": 7.4, "percent_of_heat_capacity_that_carries_half_the_heat": 2.0}, "frequency_below_which_heat_is_carried_cm-1": {"50%": 82, "90%": 187}, "percent_of_heat_by_frequency_cm-1": {"0 to 50": 27, "50 to 100": 35, "100 to 150": 22, "150 to 200": 7, "200 to 250": 2, "250 to 300": 1, "300 to 350": 1, "over 350": 4}, "percent_of_heat_by_branch": {"1": 18, "2": 17, "3": 26, "4": 2, "5": 1, "6": 1, "7 to 30": 35}, "modes_that_carry_the_most_heat": [{"branch": 3, "at": "q = (1/9, 1/9, 1/9)", "equivalent_wavevectors": 8, "frequency_cm-1": 44, "speed_km_per_s": 5.6, "lifetime_ps": 27, "percent_of_heat": 8.6}, {"branch": 3, "at": "q = (2/9, 2/9, 0)", "equivalent_wavevectors": 12, "frequency_cm-1": 71, "speed_km_per_s": 5.1, "lifetime_ps": 16, "percent_of_heat": 4.9}, {"branch": 3, "at": "q = (1/3, 1/9, 1/9)", "equivalent_wavevectors": 24, "frequency_cm-1": 82, "speed_km_per_s": 4.7, "lifetime_ps": 10, "percent_of_heat": 4.9}, {"branch": 3, "at": "q = (2/9, 0, 0)", "equivalent_wavevectors": 6, "frequency_cm-1": 52, "speed_km_per_s": 5.5, "lifetime_ps": 20, "percent_of_heat": 4.2}, {"branch": 1, "at": "q = (1/9, 1/9, 1/9)", "equivalent_wavevectors": 8, "frequency_cm-1": 26, "speed_km_per_s": 3.2, "lifetime_ps": 25, "percent_of_heat": 2.7}, {"branch": 2, "at": "q = (1/9, 1/9, 1/9)", "equivalent_wavevectors": 8, "frequency_cm-1": 26, "speed_km_per_s": 3.2, "lifetime_ps": 25, "percent_of_heat": 2.7}, {"branch": 2, "at": "q = (1/3, 1/9, 1/9)", "equivalent_wavevectors": 24, "frequency_cm-1": 47, "speed_km_per_s": 2.9, "lifetime_ps": 12, "percent_of_heat": 2.2}, {"branch": 1, "at": "q = (1/3, 1/9, 1/9)", "equivalent_wavevectors": 24, "frequency_cm-1": 46, "speed_km_per_s": 2.9, "lifetime_ps": 12, "percent_of_heat": 2.2}], "heat_capacity_weighted_anharmonic_linewidth_percent_of_frequency": 2.3, "cubic_forces_at_classical_thermal_displacements_percent_of_harmonic": 18, "four_phonon_percent_of_heat_carrying_phonons_scattering": 18, "tunnelling_percent_of_conductivity": 6}, "ground_state": {"method": "r²SCAN", "program": "dft", "energy_above_hull_meV_per_atom": 0, "magnetic_order": "antiferromagnetic"}, "notes_on_the_results": {"notes": ["The forces are those of the antiferromagnetic state that was calculated, at 0 K. Its spins then have less symmetry than the crystal, so the fit averages the force constants over their domains, and misses the harmonic forces by 1.4%. Heat that the spins carry is left out, and so is their scattering of phonons. That scattering would lower the lattice's part, above all where the spins are disordered. In our test at 300 K, MnF₂, MnO and MnTe, and NiO and Fe₂O₃ with a U, came out at 0.7 to 1.4 times their measured conductivities, but Cr₂O₃ at 3.4 times.", "The conductivity would be 29% higher without four-phonon scattering, and 1% lower in the relaxation-time approximation.", "Our own correction for the longest sound waves, which phono3py's mesh samples poorly, gives 11% of the conductivity.", "The grains' walls are taken to scatter every phonon. The conductivity in grains includes 0.39 W/(m K) of tunnelling, which was calculated again with the walls' scattering added to the modes' widths.", "Tunnelling isn't calculated again for the mean values without four-phonon scattering and with one isotope of each element, but is held at 0.38 W/(m K).", "By the fitted force constants, the lowest optical mode at Γ is 74 cm⁻¹, with 100% of its kinetic energy on O; and the lowest mode of the waves that double the cell, at X, is 89 cm⁻¹, moving the atoms mostly along the wavevector, with 100% of its kinetic energy on Ba. A mode can be low because its atoms are heavy, so these shares needn't show which atom is held most loosely.", "A separate calculation of its harmonic spectrum, by frozen waves, found no imaginary mode at its own wavevectors.", "The remaining notes are on the crystal's structure and ground state.", "Without a U, the gap in r²SCAN of a compound with moments on an open d shell can be several times too narrow."]}, "run_times": {"this_property": ["Drawing of randomly displaced supercells: 1 s on 4 vCPUs (AMD EPYC).", "r²SCAN single point, 4 runs (2×2×2 k-mesh, spin-polarised): from 24 s (60 atoms) to 70 s (100 atoms) on 16 vCPUs (AMD EPYC), summing to 2.9 min.", "r²SCAN single point, 26 runs (spin-polarised): from 21 s (80 atoms, 6 k-points) to 80 s (100 atoms, 12 k-points) on 16 vCPUs (AMD EPYC), summing to 17 min.", "PBEsol+U single point, 2 runs (20 atoms, spin-polarised): 11 s (36 k-points) and 18 s (150 k-points) on 4 vCPUs (AMD EPYC).", "PBEsol+U relaxation (20 atoms, 36 k-points, spin-polarised, 5 steps): 20 s on 4 vCPUs (AMD EPYC).", "PBEsol+U single point with band energies, 2 runs (20 atoms, 150 k-points, spin-polarised): 13 s (bands at 38 k-points) and 23 s (bands at 66 k-points) on 16 vCPUs (AMD EPYC).", "PBEsol+U single point with band energies (20 atoms, 150 k-points, bands at 12 k-points, spin-polarised): 29 s on 4 vCPUs (AMD EPYC).", "PBEsol+U DFPT permittivity and Born charges with their ground state (20 atoms, 96 k-points, 384-point k-mesh for the field's response in a reduced basis, spin-polarised): 3.3 min on 16 vCPUs (AMD EPYC).", "phono3py and FourPhonon, phonon Boltzmann transport with three-phonon scattering and randomly sampled four-phonon processes, after a fit of force constants to given forces (10 atoms, 729 three-phonon q-points): 89 s on 16 vCPUs (AMD EPYC).", "Together these used 6.8 vCPU-hours."]}}